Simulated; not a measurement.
{"formula": "MnPt2Te6", "space_group": "C2/m", "property": "magnetic moments under pressure", "method": {"name": "r²SCAN+rVV10, from cells of slightly less and more volume with the shape and atoms relaxed, at 0 K", "program": "dft", "known_error": "In our tests of r²SCAN on three strongly magnetic metals, the net moment's fall with pressure was within 12% of the measured one in two of them, but three times too small in YFe₂, and in 29 crystals whose d ln m/d ln V was 1 or more, another meta-GGA found no magnetic order in half, and typically differed by a factor of two in the rest."}, "notes": ["Its molecules, chains or layers are only weakly bound to one another, so the modulus, and any slope per GPa, is rough.", "The values leave out spin–orbit coupling.", "The remaining notes are on the crystal's structure and ground state.", "r²SCAN+rVV10 can give a metal moments that are too large, or that the real one lacks, and can choose the wrong order."], "values": {"log_moment_slope_with_log_volume": 0.37, "hydrostatic_bulk_modulus_GPa": 33.3}, "structure": {"cell": {"a": 12.263, "b": 3.958, "c": 10.942, "beta": 113.1}, "sites": [["Mn", "2a", 0, 0, 0], ["Pt", "4i", 0.3343, 0, 0.6663], ["Te", "4i", 0.0044, 0, 0.252], ["Te", "4i", 0.3253, 0, 0.4181], ["Te", "4i", 0.3353, 0, 0.9133]], "relaxed_in": "r²SCAN+rVV10", "starting_structure": "a calculated one from the Alexandria database"}, "ground_state": {"method": "r²SCAN+rVV10", "program": "dft", "energy_above_hull_meV_per_atom": 35, "magnetic_order": "ferromagnetic"}, "notes_on_the_results": {"notes": ["With 2% less and more volume (steps of 0.02 in ln V), and the shape and atoms relaxed, in the same magnetic order, the pressure changes by +0.72 and −0.61 GPa, which is a bulk modulus of 33.3 GPa. Each 1% of volume changes a by 0.61%, b by 0.16% and c by 0.35%, and the angles too.", "The integral of the spin density's size, which is 0.54 μB per atom, changes by −0.75% when squeezed and by +0.74% when stretched, so d ln m/d ln V is 0.37. The net moment changes by +0.029 and −0.015 μB per formula unit.", "The remaining notes are on the crystal's structure and ground state.", "Spin–orbit coupling takes the ground state's density of states at the Fermi level from 0.28 to 0.34 per eV per atom."]}, "run_times": {"this_property": ["r²SCAN+rVV10 relaxation in a fixed cell, 9 runs (9 atoms, 432 k-points, spin-polarised): from 38 s (3 steps) to 2.3 min (5 steps) on 16 vCPUs, summing to 11 min."]}}